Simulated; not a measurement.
{"defect": "interstitial O", "place": "3.9 Å into the amorphous SiO₂ from interface 2, the C face, (000-1), of 4H-SiC under SiO₂", "stack": "SiO₂ on the polar faces of 4H-SiC", "series": ["interstitial O in a stack of SiO₂ on the polar faces of 4H-SiC, by its depth at interface 2, the C face, (000-1), of 4H-SiC under SiO₂"], "model": "The clean cell has 282 atoms and is 11.1 × 11.1 Å in the plane. It repeats 15 Å of 4H-SiC and 11 Å of amorphous SiO₂, with no vacuum. In the plane the 4H-SiC has r²SCAN's lattice constant (a = 3.078 Å). The film is one small, fully bonded network of about 2.2 g/cm³, which stands in for the glass. Interface 1 has 11 Si–O bonds to the film, with one C adatom on three Si. Interface 2 has eight C–Si and three C–O bonds to the film. The cell is one of 48 networks that were annealed by switching bonds under a model of springs, with eight H atoms on chosen sorts of site. The learned potential PET-MAD relaxed the lowest, and r²SCAN chose among eight for a low energy, a clean gap, a small field in the channel and a usual density. The cell was aged until 47 anneals and pushes with PET-MAD proposed nothing that r²SCAN put 0.01 eV lower. r²SCAN then relaxed its atoms and its period. A real interface has many local structures, and this is only one.", "method": "Plane-wave PAW DFT in our DFT code, with waves that fade out about a cutoff of 510 eV and end at 561, the one k-point (¼, ¼, ¼) and 0.01 eV of Gaussian smearing. The meta-GGA r²SCAN and the screened hybrid HSE06 each relaxed all the atoms, at a fixed lattice. The learned potential PET-MAD, which knows no charge, relaxed 76 starts near this site and proposed 32 forms. Rough neutral single points, and then the relaxed states' orbitals, suggested which charges could be stable with the Fermi level between about -1.4 and 5.0 eV on HSE06's scale below. No charge past ±4 was tried, nor past ±2 in a cell that differs from the clean one only by an O atom or an added H. r²SCAN relaxed the likeliest forms, and some that were built by rule, with the charge +2, +1, 0, −1 or −2. In each charge that it held, it also relaxed any new form among the lowest two that another learned potential found from those forms and 32 or more distortions. That search had two rounds, whose starts and forms are counted together, repeats included. The second had more and other distortions, and handed up to twice as many forms to r²SCAN. A state had counted only by a dangling bond that the defect had made further out, so its charge and those beside it then had two more rounds of the search from distortions. In the end, in the model of the images, one Gaussian and its dipole were replaced, unless that gave a lower energy, by three Gaussian charges of either sign, at the defect's centre and 4 Å above and below it, which add up to its own and are fitted to the far atoms' potential. The forms were then ranked again. HSE06 relaxed the lowest of them and further starts, with the charge +1, 0, −1 or −2. Each charge's lowest state was then solved again, in every functional, with a free spin and a search for lower electronic states. A charge counts only if it stays at the defect. Its periodic images are removed by this study's own solution of Komsa and Pasquarello's model, with a Gaussian charge and a fitted dipole between layers of calculated permittivity, lined up at the far atoms. As a check, HSE06 relaxed each state again in a cell of twice the area, without that search. A layer's band edges are calculated apart, in the same functional on a k-mesh, and lined up by the potential at its inner atoms. They are the bulk material's, and lack a thin layer's confinement, though a monolayer's are those of the lone sheet. A crystal's have r²SCAN's shift from spin–orbit coupling, which nothing else has, and a glass's lie in the tails of its bands. No energy has vibrations or temperature.", "known_errors": "Against 10 measured levels of dangling bonds at Si and SiC under SiO₂, HSE06 was 0.58 eV off on average (28% of the gap). That failed our check, as it did no better between like cases than predicting no change. On Si its +1/0 levels were on average 0.31 eV too low (28%), and its 0/−1 levels 0.13 eV too high (12%). On SiC those of a C adatom over a second-layer C, which may not be the measured centre, were 2.01 eV too high (62%). On the hollow site, which was tried afterwards, its +1/0 level was 0.43 eV too low (13%), and its 0/−1 level 0.92 eV too high (28%). Against 46 measured levels of main-group defects in bulk crystals, placed in the middle of such stacks' channels, HSE06 gave a value for 43, and was 0.13 eV off on average (7% of the gap). That missed our marks, but beat predicting no change between like cases. Against 24 measured levels of transition metals placed likewise, HSE06 was 0.18 eV off on average (13% of the gap). That passed our check. Against 9 measured levels in insulators, which are less surely assigned, HSE06 gave a value for 7, and was 0.54 eV off on average (8% of the insulator's calculated gap), mostly too low. That missed our marks, but beat predicting no change between like cases. Against 36 measured valence offsets at insulators, HSE06 was 0.73 eV off on average (36% of their size), mostly too low. That missed our marks, but beat predicting no change between like cases. HSE06's isotropic hyperfine couplings were a median of 22% from 9 measured ones. That missed our marks, but beat predicting no change between like cases. This stack's HSE06 barrier for holes from 4H-SiC into amorphous SiO₂, at its (0001) face, is 0.64 eV (23%) under the median of 4 laboratories' measurements, which span 1.1 eV. This stack's HSE06 barrier for electrons from the valence edge of 4H-SiC into amorphous SiO₂, at its (0001) face, is 0.72 eV (12%) under one laboratory's measurement. A 4×4 k-mesh moved r²SCAN's formation energies of seven defects by up to 0.03 eV (about 1%) in a stack on Si that is 12 Å wide, and a Si vacancy's by 0.18 eV (about 5%) in one of 11 Å. The search for forms had one round unless the method says two, and it can miss a lower one, above all in a glass. After one round, a harder search put some charge over 0.1 eV lower in r²SCAN in 18 of 70 random defects, by 0.55 eV on average (19% of those formation energies) and up to 1.3. After two, a third round did so in 8 of 50 others, by 0.47 eV on average (23% of those formation energies) and up to 1.0. A state with fewer than two unpaired electrons had our DFT code's light search for lower electronic states, and its standard one lowered none of 180 such states. In 139 defects, VASP's r²SCAN levels on the same structures differed by 0.02 eV on average (0.8% of the first layer's HSE06 gap).", "notes": ["In HSE06 these atoms have left their sites in the clean stack, by up to 1.5 Å: in charge −1 and −2, Si195. The energies and levels of such a charge include that rearrangement.", "In HSE06's charge 0, −1 and −2 the defect's rebonding has left C7 short of a bond, about 7 Å away and 0.9 Å into the 4H-SiC from interface 2, the C face, (000-1), of 4H-SiC under SiO₂. In charge −1 an unpaired electron is centred there. A carrier on such an atom counts as staying at the defect, but the place given doesn't follow it there.", "In HSE06's charge 0 the added atom has displaced one of the stack's own, which leaves O259 as the interstitial. The place given is that one's, but the near atoms are centred on the added atom.", "In HSE06's charge −1 and −2 the added atom has pushed one of the stack's own over 2 Å away. The place given is the added atom's, and the trap may lie several Å from it.", "The defect may have further levels in its own layer's wider gap, since a charge whose orbital lies in the bands of 4H-SiC can't be kept on it here.", "In charge −1 it lies 5.5 Å into the amorphous SiO₂ from interface 2, the C face, (000-1), of 4H-SiC under SiO₂.", "In charge −2 it lies 5.5 Å into the amorphous SiO₂ from interface 2, the C face, (000-1), of 4H-SiC under SiO₂.", "At a level outside the gap of 4H-SiC, one of the two charges would in time give its carrier to those bands. It stays at the defect here, since this thin cell's gap is wider or its own atoms hold it."], "conventions": "Edges, levels and orbitals count from each functional's own valence edge of 4H-SiC, where that layer comes nearest to the defect. A formation energy has the Fermi level there, and exchanges atoms with O₂ molecules. Atoms keep their numbers in the clean stack. The near atoms' places count from the defect's centre, with z across the layers. Each is at its periodic image nearest that, so a bond may cross the cell's edge. An IAO charge is an atom's charge in our DFT code's intrinsic atomic orbitals. A distortion includes any shift of whole layers against each other, which so small a cell can exaggerate.", "band_edges_eV": {"HSE06": {"4H-SiC": {"valence": 0.0, "conduction": 3.13}, "amorphous SiO₂": {"valence": -2.14, "conduction": 5.33}}, "HISS": {"4H-SiC": {"valence": 0.0, "conduction": 3.67}, "amorphous SiO₂": {"valence": -2.49, "conduction": 6.05}}, "TASK": {"4H-SiC": {"valence": 0.0, "conduction": 2.96}, "amorphous SiO₂": {"valence": -1.93, "conduction": 6.57}}, "r²SCAN": {"4H-SiC": {"valence": 0.0, "conduction": 2.6}, "amorphous SiO₂": {"valence": -1.73, "conduction": 4.64}}, "G₀W₀ from HSE06, in the bulk crystal, on HSE06's scale, with no like correction to the defect's levels": {"known_error": "G₀W₀'s edges aren't shown to be better than the hybrids'.", "4H-SiC": {"valence": -0.68, "conduction": 3.01}}}, "lowest held charges as the Fermi level rises through the gap of 4H-SiC": {"HSE06": ["−1", "−2"], "HISS": ["−1", "−2"], "TASK": ["−1", "−2"]}, "charge_transition_levels": [{"charges": "0/−1", "against 4H-SiC": {"under the valence edge": ["HSE06", "HISS", "TASK", "r²SCAN"]}, "in_HSE06": {"both_charges_can_be_the_lowest": true, "mass_weighted_distortion_angstrom_root_u": 11.9, "note": "The two charges differ in their bonds, so the distortion and any relaxation energy include that rebonding, which may have a barrier.", "from the edges of 4H-SiC, eV": {"under_conduction": 3.8}, "from the edges of amorphous SiO₂, eV": {"over_valence": 1.48, "under_conduction": 6.0}, "eV in a cell of twice the area": -0.64}}, {"charges": "−1/−2", "eV": {"HSE06": 2.23, "HISS": 2.63, "TASK": 1.85, "r²SCAN": 1.85}, "against 4H-SiC": {"in the gap": ["HSE06", "HISS", "TASK", "r²SCAN"]}, "in_HSE06": {"both_charges_can_be_the_lowest": true, "mass_weighted_distortion_angstrom_root_u": 1.3, "from the edges of 4H-SiC, eV": {"over_valence": 2.23, "under_conduction": 0.9}, "from the edges of amorphous SiO₂, eV": {"over_valence": 4.38, "under_conduction": 3.1}, "at the fixed atoms of charge −1": {"vertical_level_eV": 2.82, "relaxation_energy_eV": 0.59}, "eV in a cell of twice the area": 2.22}}], "charge_states": [{"charge": "0", "in_HSE06": {"net_spin_moment_mu_B": 0, "atoms": [{"atom": "O283", "bonds_angstrom": {"Si193": 1.582, "Si212": 1.689}, "bond_angles_degrees": [135.3], "iao_charge": -0.93}, {"atom": "C7", "bonds_angstrom": {"Si20": 1.873, "Si23": 1.878, "Si19": 1.88}, "bond_angles_degrees": [117.2, 118.4, 119.5], "iao_charge": -0.54, "iao_charge_in_the_clean_stack": -1.07}, {"atom": "Si195", "bonds_angstrom": {"O275": 1.604, "O259": 1.606, "O255": 1.624, "O249": 1.651}, "bond_angles_degrees": [92.9, 100.2, 107.4, 115.9, 118.7, 122.4], "iao_charge": 1.77, "iao_charge_in_the_clean_stack": 1.65}, {"atom": "Si193", "bonds_angstrom": {"O283": 1.582, "O280": 1.622, "O281": 1.629, "O269": 1.638}, "bond_angles_degrees": [104.9, 107.3, 108.0, 108.5, 110.4, 117.5], "iao_charge": 1.81, "iao_charge_in_the_clean_stack": 1.84}, {"atom": "O259", "bonds_angstrom": {"Si195": 1.606, "Si212": 1.754}, "bond_angles_degrees": [95.6], "iao_charge": -0.93, "iao_charge_in_the_clean_stack": -0.92}], "new_bonds_angstrom": {"Si193–O283": 1.58, "Si195–O259": 1.61, "Si212–O283": 1.69}, "broken_bonds_angstrom": {"C7–Si195": 3.49, "Si193–O259": 3.42}, "largest_move_of_a_host_atom_angstrom": {"within 5 Å": 1.7, "beyond": 0.54}, "included_correction_for_periodic_images_eV": -0.03, "near_atoms_angstrom": {"O283": [0.0, 0.0, 0.0], "Si193": [-0.29, -1.24, -0.94], "Si212": [-0.08, 0.29, 1.66], "O259": [1.59, -0.23, 1.73], "O231": [-0.8, 1.79], "O260": [-1.35, -0.8, 1.99], "O281": [-0.71, -0.58, -2.37], "O269": [-1.58, -2.04, -0.34], "O280": [0.9, -2.32, -1.15], "Si216": [-2.42, -1.36, 0.91], "H189": [2.81, 1.02, -0.62], "O270": [-3.31, -0.13, 0.32], "Si211": [0.32, 0.15, -3.36], "O248": [1.79, -0.38, -2.96], "O275": [0.33, 0.74, 3.42], "O264": [0.36, 1.77, -3.26], "Si195": [1.81, 0.16, 3.27], "O255": [1.96, -1.08, 4.31], "O249": [3.15, 1.04, 3.68], "C7": [1.18, 0.22, 6.7], "Si20": [-0.17, 1.52, 6.86], "Si19": [0.77, -1.59, 7.0], "Si23": [2.96, 0.75, 6.98]}}, "change of HSE06's formation energy in a cell of twice the area, eV": -0.01, "higher_forms_without_the_electronic_search": {"r²SCAN": [{"eV_higher": 0.29, "net_spin_moment_mu_B": 0, "new_bonds_angstrom": {"Si193–O283": 1.66, "O259–O283": 1.47}, "broken_bonds_angstrom": {"Si193–O259": 2.61}}, {"eV_higher": 0.33, "net_spin_moment_mu_B": 0, "new_bonds_angstrom": {"Si207–O283": 1.65, "O247–O283": 1.48}, "broken_bonds_angstrom": {"Si207–O247": 2.64}}, {"eV_higher": 0.39, "net_spin_moment_mu_B": 0, "new_bonds_angstrom": {"Si203–O283": 1.61, "Si207–O283": 1.61, "O244–O247": 1.48}, "broken_bonds_angstrom": {"Si203–O244": 2.2, "Si207–O247": 4.07}}, {"eV_higher": 0.43, "net_spin_moment_mu_B": 0, "new_bonds_angstrom": {"Si203–O283": 1.65, "O247–O283": 1.47}, "broken_bonds_angstrom": {"Si203–O247": 2.44}}, {"eV_higher": 0.57, "net_spin_moment_mu_B": 0, "new_bonds_angstrom": {"Si207–O283": 1.64, "O268–O283": 1.47}, "broken_bonds_angstrom": {"Si207–O268": 2.42}}, {"eV_higher": 0.99, "net_spin_moment_mu_B": 0, "new_bonds_angstrom": {"Si216–O283": 1.66, "O270–O283": 1.49}, "broken_bonds_angstrom": {"Si216–O270": 2.45}}]}}, {"charge": "−1", "formation_energy_eV": {"HSE06": 1.17, "HISS": 1.23, "r²SCAN": 0.36}, "in_HSE06": {"net_spin_moment_mu_B": 1, "atoms": [{"atom": "O283", "bonds_angstrom": {"Si212": 1.609, "Si193": 1.624}, "bond_angles_degrees": [131.6], "iao_charge": -0.93}, {"atom": "C7", "bonds_angstrom": {"Si20": 1.841, "Si23": 1.846, "Si19": 1.848}, "bond_angles_degrees": [114.5, 115.9, 116.3], "iao_charge": -0.82, "iao_charge_in_the_clean_stack": -1.07}, {"atom": "Si195", "bonds_angstrom": {"O259": 1.599, "O255": 1.612, "O275": 1.621, "O249": 1.626}, "bond_angles_degrees": [102.0, 105.2, 108.0, 111.7, 114.8, 115.1], "iao_charge_in_the_clean_stack": 1.65}, {"atom": "Si188", "bonds_angstrom": {"H189": 1.459, "O274": 1.607, "O276": 1.613, "O259": 1.649}, "bond_angles_degrees": [106.9, 107.4, 107.9, 108.1, 112.3, 114.1], "iao_charge": 1.58, "iao_charge_in_the_clean_stack": 1.55}, {"atom": "O224", "bonds_angstrom": {"Si205": 1.532}, "iao_charge": -1.02, "iao_charge_in_the_clean_stack": -0.92}, {"atom": "Si193", "bonds_angstrom": {"O280": 1.602, "O281": 1.605, "O283": 1.624, "O269": 1.634}, "bond_angles_degrees": [107.6, 107.8, 108.8, 109.3, 109.9, 113.3], "iao_charge": 1.82, "iao_charge_in_the_clean_stack": 1.84}, {"atom": "O259", "bonds_angstrom": {"Si195": 1.599, "Si188": 1.649}, "bond_angles_degrees": [144.4], "iao_charge": -0.92, "iao_charge_in_the_clean_stack": -0.92}, {"atom": "Si212", "bonds_angstrom": {"O283": 1.609, "O275": 1.611, "O231": 1.616, "O260": 1.647}, "bond_angles_degrees": [106.4, 106.5, 107.4, 108.5, 111.7, 116.4]}], "new_bonds_angstrom": {"Si188–O259": 1.65, "Si193–O283": 1.62, "Si195–O259": 1.6, "Si212–O283": 1.61}, "broken_bonds_angstrom": {"C7–Si195": 3.84, "Si188–O224": 3.3, "Si193–O259": 4.27, "Si212–O259": 3.55}, "largest_move_of_a_host_atom_angstrom": {"within 5 Å": 2.95, "beyond": 0.49}, "hirshfeld_spins": {"C7": 0.61}, "hyperfine_couplings_MHz": [{"atom": "C7", "isotope": "C-13", "isotropic": 101.1, "principal_values": [35.5, 35.5, 232.2]}, {"atom": "Si20", "isotope": "Si-29", "isotropic": 33.4, "principal_values": [31.8, 32.5, 35.9]}, {"atom": "C35", "isotope": "C-13", "isotropic": 26.1, "principal_values": [21.2, 21.4, 35.8]}, {"atom": "Si19", "isotope": "Si-29", "isotropic": 32.9, "principal_values": [31.7, 32.4, 34.7]}], "localised_orbitals": [{"eV": 2.72, "spin": "down", "filling": 0.0, "share_on_the_near_atoms": 0.69, "largest_shares": {"C7": 0.56}}], "included_correction_for_periodic_images_eV": 0.36, "near_atoms_angstrom": {"O283": [0.35, -0.21, 0.12], "Si212": [-0.3, 0.34, 1.49], "Si193": [-0.17, -1.3, -0.96], "O231": [-1.02, 1.77, 1.27], "O281": [-0.56, -0.51, -2.3], "O260": [-0.76, 1.93], "O269": [-1.51, -2.01, -0.35], "O275": [0.9, 0.59, 2.53], "O280": [0.95, -2.42, -1.2], "Si216": [-2.48, -1.39, 0.82], "H189": [2.91, 1.04, -0.33], "O270": [-3.31, -0.15, 0.23], "Si211": [0.49, 0.17, -3.34], "O248": [1.95, -0.3, -2.88], "O259": [3.14, -0.54, 1.62], "Si188": [3.63, -0.15, 0.1], "O264": [0.37, 1.78, -3.27], "Si195": [2.36, 0.0, 2.91], "O274": [3.39, -0.84], "O255": [2.0, -1.12, 4.01], "Si205": [3.31, 0.0, -3.78], "O249": [3.34, 3.68], "O276": [5.23, 0.09, 0.16], "O224": [4.57, 0.4, -3.02], "C7": [1.18, 0.24, 6.55], "Si20": [-0.13, 1.49, 6.89], "Si19": [0.77, -1.51, 6.97], "Si23": [2.91, 0.75, 6.98]}}, "change of HSE06's formation energy in a cell of twice the area, eV": 0.02, "higher_forms_without_the_electronic_search": {"HSE06": [{"eV_higher": 1.08, "net_spin_moment_mu_B": 1, "new_bonds_angstrom": {"Si193–O283": 1.58, "Si195–O259": 1.61, "Si212–O283": 1.7}, "broken_bonds_angstrom": {"C7–Si195": 3.41, "Si193–O259": 3.43}}], "r²SCAN": [{"eV_higher": 1.16, "net_spin_moment_mu_B": 1, "new_bonds_angstrom": {"Si193–O283": 1.58, "Si195–O259": 1.62, "Si212–O283": 1.7}, "broken_bonds_angstrom": {"C7–Si195": 3.39, "Si193–O259": 3.41}}, {"eV_higher": 2.47, "net_spin_moment_mu_B": 1, "new_bonds_angstrom": {"Si193–O283": 1.59, "Si212–O283": 1.75}, "broken_bonds_angstrom": {"Si193–O259": 3.2}}, {"eV_higher": 2.56, "net_spin_moment_mu_B": 1, "new_bonds_angstrom": {"Si203–O283": 1.75, "Si207–O283": 1.57}, "broken_bonds_angstrom": {"Si207–O247": 3.4}}, {"eV_higher": 2.79, "net_spin_moment_mu_B": 1, "new_bonds_angstrom": {"Si193–O283": 1.75, "Si216–O283": 1.6}, "broken_bonds_angstrom": {"Si216–O269": 3.0}}, {"eV_higher": 2.86, "net_spin_moment_mu_B": 1, "new_bonds_angstrom": {"Si193–O283": 1.68, "Si212–O283": 1.76}}]}}, {"charge": "−2", "formation_energy_eV": {"HSE06": 3.4, "HISS": 3.86, "r²SCAN": 2.21}, "in_HSE06": {"net_spin_moment_mu_B": 0, "atoms": [{"atom": "O283", "bonds_angstrom": {"Si212": 1.613, "Si193": 1.62}, "bond_angles_degrees": [131.9], "iao_charge": -0.93}, {"atom": "C7", "bonds_angstrom": {"Si20": 1.782, "Si23": 1.792, "Si19": 1.798}, "bond_angles_degrees": [111.2, 112.7, 112.9], "iao_charge": -1.19, "iao_charge_in_the_clean_stack": -1.07}, {"atom": "Si195", "bonds_angstrom": {"O255": 1.594, "O259": 1.607, "O249": 1.622, "O275": 1.623}, "bond_angles_degrees": [103.1, 107.3, 108.2, 110.4, 113.0, 114.9], "iao_charge": 1.84, "iao_charge_in_the_clean_stack": 1.65}, {"atom": "Si188", "bonds_angstrom": {"H189": 1.459, "O274": 1.612, "O276": 1.614, "O259": 1.635}, "bond_angles_degrees": [106.5, 107.5, 108.2, 108.9, 112.1, 113.4], "iao_charge": 1.58, "iao_charge_in_the_clean_stack": 1.55}, {"atom": "O224", "bonds_angstrom": {"Si205": 1.532}, "iao_charge": -1.02, "iao_charge_in_the_clean_stack": -0.92}, {"atom": "Si193", "bonds_angstrom": {"O280": 1.603, "O281": 1.607, "O283": 1.62, "O269": 1.633}, "bond_angles_degrees": [107.4, 108.1, 108.8, 109.2, 110.2, 112.9], "iao_charge": 1.82, "iao_charge_in_the_clean_stack": 1.84}, {"atom": "O259", "bonds_angstrom": {"Si195": 1.607, "Si188": 1.635}, "bond_angles_degrees": [146.9], "iao_charge": -0.93, "iao_charge_in_the_clean_stack": -0.92}, {"atom": "Si212", "bonds_angstrom": {"O275": 1.604, "O283": 1.613, "O231": 1.617, "O260": 1.649}, "bond_angles_degrees": [105.9, 106.7, 107.4, 108.2, 111.3, 117.4], "iao_charge": 1.82}], "new_bonds_angstrom": {"Si188–O259": 1.63, "Si193–O283": 1.62, "Si195–O259": 1.61, "Si212–O283": 1.61}, "broken_bonds_angstrom": {"C7–Si195": 3.71, "Si193–O259": 4.25, "Si212–O259": 3.54}, "largest_move_of_a_host_atom_angstrom": {"within 5 Å": 2.94, "beyond": 0.51}, "included_correction_for_periodic_images_eV": 0.98, "near_atoms_angstrom": {"O283": [0.35, -0.2, 0.11], "Si212": [-0.3, 0.34, 1.49], "Si193": [-0.17, -1.3, -0.96], "O231": [-1.04, 1.76, 1.27], "O281": [-0.56, -0.51, -2.3], "O260": [-1.43, -0.77, 1.93], "O269": [-1.5, -2.02, -0.35], "O275": [0.91, 0.61, 2.51], "O280": [0.96, -2.41, -1.2], "Si216": [-2.47, -1.39, 0.83], "H189": [2.93, 1.04, -0.4], "O270": [-3.3, -0.16, 0.22], "Si211": [0.49, 0.17, -3.34], "O248": [1.96, -0.29, -2.88], "O259": [3.14, -0.49, 1.59], "Si188": [3.64, -0.14, 0.07], "O264": [0.37, 1.78, -3.26], "Si195": [2.37, 0.01], "O274": [3.41, -0.85], "O255": [2.01, -1.17, 3.91], "Si205": [3.31, 0.01, -3.79], "O249": [3.35, 3.67], "O276": [5.24, 0.11, 0.14], "O224": [4.58, 0.41, -3.04], "C7": [1.18, 0.26, 6.41], "Si20": [-0.07, 6.88], "Si19": [0.79, -1.42, 6.94], "Si23": [2.83, 0.73, 6.95]}}, "change of HSE06's formation energy in a cell of twice the area, eV": 0.0, "higher_forms_without_the_electronic_search": {"r²SCAN": [{"net_spin_moment_mu_B": 0, "new_bonds_angstrom": {"Si193–O283": 1.58, "Si195–O259": 1.63, "Si212–O283": 1.71}, "broken_bonds_angstrom": {"C7–Si195": 3.26, "Si193–O259": 3.45}}, {"eV_higher": 2.99, "net_spin_moment_mu_B": 0, "new_bonds_angstrom": {"Si193–O283": 1.77, "Si212–O283": 1.8, "Si216–O283": 1.81}}, {"eV_higher": 3.23, "net_spin_moment_mu_B": 0, "new_bonds_angstrom": {"Si202–O283": 1.74, "Si207–O283": 1.68}}, {"eV_higher": 3.34, "net_spin_moment_mu_B": 0, "new_bonds_angstrom": {"Si193–O283": 1.67, "Si212–O283": 1.72}}, {"eV_higher": 3.47, "net_spin_moment_mu_B": 0, "new_bonds_angstrom": {"Si203–O283": 1.74, "Si207–O283": 1.66}}]}}], "to_add_to_HSE06's_formation_energies_eV": {"with O from amorphous SiO₂ that is in equilibrium with the element Si": 4.29}, "charges_tried_and_not_held": {"HSE06": {"+1": "the charge or a change of bonds went elsewhere in the stack"}, "r²SCAN": {"+2": "a hole lay in the stack's own filled states, wholly or in part", "+1": "a hole lay in the stack's own filled states, wholly or in part"}}, "agreement_of_the_functionals": {"formation_energies_of_one_sign": "3 of 3"}, "run_times": ["r²SCAN relaxation in our DFT code, 33 runs (282 to 283 atoms): 48 to 634 s each on 16 vCPUs (AMD EPYC, AMD EPYC 9755, Intel Xeon, Intel Xeon 6975P-C).", "search of the defect's forms with the learned potential PET-MAD, 2 runs (283 atoms): 695 to 995 s each on 16 vCPUs (AMD EPYC).", "r²SCAN single point with a search for lower states in our DFT code, 7 runs (282 to 283 atoms): 93 to 345 s each on 16 vCPUs (AMD EPYC, Intel Xeon).", "r²SCAN rough single points on the proposed forms in our DFT code, 8 runs (283 atoms): 77 to 253 s each on 16 vCPUs (AMD EPYC, Intel Xeon, Intel Xeon 6975P-C, Intel Xeon Platinum 8259CL, Intel Xeon Platinum 8375C).", "relaxations with a learned potential, and not DFT, 12 runs (283 atoms): 5 to 22 s each on one shared H100.", "HSE06 relaxation in our DFT code, 6 runs (282 to 283 atoms): 221 to 4,847 s each on 16 vCPUs (AMD EPYC, AMD EPYC 9755, Intel Xeon, Intel Xeon 6975P-C).", "HSE06 single point with a search for lower states in our DFT code (282 atoms): 29 s on one H200.", "HSE06 single point with a search for lower states in our DFT code, 3 runs (283 atoms): 498 to 625 s each on 32 vCPUs (AMD EPYC, Intel Xeon).", "r²SCAN relaxation in our DFT code, 3 runs (283 atoms): 12 to 20 s each on one H100.", "r²SCAN single point with a search for lower states in our DFT code, 2 runs (283 atoms): 12 to 34 s each on one H100.", "HSE06 relaxation in our DFT code, 4 runs (283 to 565 atoms): 25 to 65 s each on one H100.", "HSE06 single point with a search for lower states in our DFT code, 2 runs (283 atoms): 30 to 35 s each on one H100.", "HISS single point with a search for lower states in our DFT code, 2 runs (283 atoms): 604 to 634 s each on 32 vCPUs (AMD EPYC, Intel Xeon).", "HISS single point with a search for lower states in our DFT code (282 atoms): 53 s on one H200.", "HISS single point with a search for lower states in our DFT code (283 atoms): 46 s on one H100.", "TASK single point with a search for lower states in our DFT code, 3 runs (282 to 283 atoms): 84 to 452 s each on 16 vCPUs (AMD EPYC, Intel Xeon).", "TASK single point with a search for lower states in our DFT code (283 atoms): 14 s on one H100.", "HSE06 relaxation in our DFT code (564 atoms): 32 s on one H200."]}